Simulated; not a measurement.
{"formula": "La4PtS7", "space_group": "C2/m", "property": "electric field gradients and quadrupole couplings", "method": {"name": "r²SCAN", "program": "dft", "known_error": "In our tests on 74 crystals, 83 quadrupole couplings of various elements lay typically 10% from the measured ones, and within 25% four times in five, though small ones can be far off."}, "notes": ["The gradients are for atoms at rest. Vzz is the tensor's principal value of largest size. A coupling is the size of eQVzz/h, for the isotope's tabulated quadrupole moment Q (Stone, IAEA, INDC(NDS)-0833, 2021). A site's number counts its element's sites in the structure's order.", "Spin–orbit coupling is left out, which can move the gradients at and beside Pt. In our tests it moved some heavy elements' by next to nothing, and Bi's in Bi₂Se₃ by over half."], "caution": "Some of these results are doubtful; see the notes after them.", "values": {"sites": {"La1": {"Vzz_1e21_V_per_m2": 6.84, "asymmetry": 0.29, "Vzz_axis": "at 44° to its shortest bond (to S)", "isotope": "139La", "quadrupole_coupling_size_MHz": 34.1, "highest_NQR_line_MHz": 7.24}, "La2": {"Vzz_1e21_V_per_m2": 8.2, "asymmetry": 0.36, "Vzz_axis": "towards a neighbouring S", "isotope": "139La", "quadrupole_coupling_size_MHz": 40.9, "highest_NQR_line_MHz": 8.64}, "Pt": {"Vzz_1e21_V_per_m2": null}, "S1": {"Vzz_1e21_V_per_m2": 15.5, "asymmetry": 0.53, "isotope": "33S", "quadrupole_coupling_size_MHz": 26.1, "highest_NQR_line_MHz": 13.6}, "S2": {"Vzz_1e21_V_per_m2": 9.34, "asymmetry": 0.03, "isotope": "33S", "quadrupole_coupling_size_MHz": 15.7, "highest_NQR_line_MHz": 7.84}, "S3": {"Vzz_1e21_V_per_m2": 0.84, "asymmetry": 0.75, "isotope": "33S", "quadrupole_coupling_size_MHz": 1.41, "highest_NQR_line_MHz": 0.765}, "S4": {"Vzz_1e21_V_per_m2": 2.41, "asymmetry": 0.21, "isotope": "33S", "quadrupole_coupling_size_MHz": 4.05, "highest_NQR_line_MHz": 2.04}}}, "structure": {"cell": {"a": 15.488, "b": 4.698, "c": 10.883, "beta": 130.85}, "sites": [["La", "4i", 0.2773, 0, 0.6727], ["La", "4i", 0.4112, 0, 0.2196], ["Pt", "2a", 0, 0, 0], ["S", "2b", 0, 0.5, 0], ["S", "4i", 0.0683, 0, 0.2669], ["S", "4i", 0.2198, 0, 0.8638], ["S", "4i", 0.3632, 0, 0.447]], "relaxed_in": "r²SCAN", "starting_structure": "a calculated one from the Open Quantum Materials Database"}, "ground_state": {"method": "r²SCAN", "program": "dft", "energy_above_hull_meV_per_atom": 113, "magnetic_order": "none"}, "notes_on_the_results": {"notes": ["In 10²¹ V/m², Vzz comes out as −26.3 (asymmetry 0.32) at Pt. That isn't given as a value, since it's what is left of large parts that cancel, on which our codes have disagreed.", "At S1, S2, S3 and S4, a coarser mesh of k-points may change the gradient by up to a quarter, or by 0.04 × 10²¹ V/m² where it is small."]}, "run_times": {"this_property": ["r²SCAN single point with electric field gradients, 2 runs (12 atoms): 18 s (375 k-points) and 28 s (648 k-points) on 16 vCPUs (AMD EPYC)."]}}